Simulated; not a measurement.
{"material": "amorphous Ta₄₀Hf₂₈Al₁₆Zr₁₆ oxide", "nominal_atomic_percent": {"Al": 5.13, "Hf": 8.97, "O": 67.95, "Ta": 12.82, "Zr": 5.13}, "how_its_cells_were_made": "The learned potential PET-MAD-S 1.6 cooled 6 melts of about 100 atoms (starting temperature 4500 K) at 98 to 99 K/ps, with its pressure corrected to DFT's, to 45% of their starting temperature, and then to 300 K in a few ps. VASP, in r²SCAN+rVV10 without spin, then relaxed each glass's atoms and volume at 0 K. Springs kept the hot anions from pairing. So fast a quench leaves more disorder than a real glass has, and the composition may really crystallise or unmix.", "cells": 6, "density": {"method": "The volume that VASP's r²SCAN+rVV10 gave after the learned potential's quench.", "known_error": "It was 4% from the measured density (root mean square) in 45 oxide glasses and dense films.", "g_per_cm3": 7.35}, "thermal_conductivity": {"method": "Calculated by the harmonic theory of Allen and Feldman, in r²SCAN+rVV10 without spin, by our plane-wave PAW DFT code. That relaxed each cell's atoms again at its volume, to 0.003 eV/Å, and found its force constants by perturbation theory, at 500 eV and Γ. They were interpolated to 4×4×4 wavevectors, with the long-ranged forces of the Born charges. A mode's diffusivity sums its couplings to the others by the heat flux, and we gave that sum's delta function a Gaussian's standard deviation of 1.2 meV, which is four spacings of the lower half of the modes. The modes have Bose–Einstein statistics, and the structure is frozen at every temperature. Anharmonicity, the long free paths of sound waves, any electrons' heat and a film's interfaces are left out.", "known_error": "It usually reads low, and it failed its check on films. For about 55 bulk oxide glasses at room temperature, it gave a median 0.8 of the measured value, and 0.65 to 1.1 for eight in ten. About a quarter of those were measured as diffusivities, which we multiplied by our own heat capacities. For 19 oxide and nitride films the median was 0.8 too, but that range was 0.5 to 1.6, and it predicted the changes between one laboratory's films no better than assuming none. In–Zn and In–Ga–Zn oxides read 0.45 to 0.75, and no oxide of Hf or Zr could be checked. Other temperatures are nearly unchecked, and the cold values can be much lower still, as Si₃N₄'s was at 100 K.", "numerical_tests": "In tests on three to fourteen oxide cells each, other k-points, a higher cutoff or HSE06 moved the value at 300 K by under 2%. Twice the atoms moved Al₂O₃'s by 2%, and SiO₂'s by −1 ± 8%. VASP's force constants, with our own sum, agreed within 3% in two cells.", "at_300_k_w_per_m_k": 0.779, "its_standard_error_over_the_cells": 0.02, "by_cell_at_300_k_w_per_m_k": {"1": 0.76, "2": 0.77, "3": 0.842, "4": 0.753, "5": 0.741, "6": 0.806}, "thermal_diffusivity_at_300_k_mm2_per_s": 0.326, "by_temperature_w_per_m_k": {"100 K": 0.372, "150 K": 0.519, "200 K": 0.632, "250 K": 0.716, "300 K": 0.779, "400 K": 0.86, "500 K": 0.907, "600 K": 0.936}}, "minimum_thermal_conductivity": {"method": "Cahill and Pohl's formula, for comparison, with the speeds of sound from Voigt's averages of VASP's r²SCAN+rVV10 elastic constants. For those a learned potential proposed how the ions follow a strain.", "known_error": "For about 75 oxides and nitrides, the value at 300 K was a median 1.0 times the measured one, and 0.7 to 1.6 for eight in ten. Such cells' Young's moduli average about a fifth under the measured ones, so the speeds are probably a tenth low.", "longitudinal_and_transverse_speeds_km_per_s": [4.81, 2.56], "at_300_k_w_per_m_k": 0.92, "at_high_temperature_w_per_m_k": 1.0}, "thermodynamics": {"method": "Our harmonic sums over the same r²SCAN+rVV10 modes of our DFT code, at constant volume.", "known_error": "They weren't checked against measurements. They leave out anharmonicity, expansion, the glass transition and the configurational entropy.", "heat_capacity_j_per_g_k": {"100 K": 0.131, "150 K": 0.199, "200 K": 0.253, "250 K": 0.294, "300 K": 0.325, "400 K": 0.366, "500 K": 0.389, "600 K": 0.404}, "vibrational_entropy_at_300_k_j_per_k_and_mole_of_atoms": 19.0, "zero_point_energy_mev_per_atom": 73.0}, "vibrations": {"method": "Our sums over the same harmonic r²SCAN+rVV10 modes and Allen–Feldman diffusivities of our DFT code, with the cells pooled. A participation ratio is 1 where all atoms share a mode's energy equally.", "known_error": "They weren't checked against measurements. In four cells of various glasses, VASP's wavenumbers agreed within about 5 cm⁻¹ (root mean square). So small a cell describes the lowest band poorly, and overstates a localised mode's participation ratio.", "columns": ["per cent of the modes", "their mean diffusivity in mm²/s", "per cent of the conductivity at 300 K", "their mean participation ratio at Γ", "per cent of the infrared intensity at Γ, by the Born charges of every cell"], "by_wavenumber_per_cm": {"0 to 100": [9.0, 0.535, 19.9, 0.22, 0.7], "100 to 200": [17.1, 0.349, 24.0, 0.31, 3.8], "200 to 300": [15.8, 0.293, 17.2, 0.38, 13.1], "300 to 400": [13.8, 0.294, 13.5, 0.37, 18.3], "400 to 500": [13.1, 0.266, 10.1, 0.32, 17.8], "500 to 600": [10.2, 0.25, 6.2, 0.26, 18.3], "600 to 700": [8.0, 0.27, 4.3, 0.24, 12.7], "700 to 800": [6.2, 0.315, 3.1, 0.22, 8.5], "800 to 900": [4.6, 0.242, 1.4, 0.16, 4.3], "900 to 1000": [2.0, 0.145, 0.3, 0.08, 2.2], "1000 to 1100": [0.3, 0.074, 0.0, 0.03, 0.5]}}, "dielectric_response": {"method": "Perturbation theory in r²SCAN+rVV10 by our DFT code, on a shifted 2×2×2 mesh, with the ions' part from the harmonic modes at Γ. One soft mode can dominate that part in a cell, so these are medians over every cell.", "known_error": "These weren't themselves checked against measurements. In 356 oxide cells both constants were a median 2% above those of a method in VASP, whose static constant erred by about 25% against measured oxides. That one was 1.6 to 1.8 times too high for five of nine films with much La or Zr, and only 0.4 to 0.6 of the four highest measured constants, those of Nb₂O₅, SrTa₂O₆, LaLuO₃ and a bismuth borate.", "electronic_dielectric_constant": 4.13, "static_dielectric_constant": 17.4, "mean_born_charges_e": {"Al": 3.16, "Hf": 5.03, "O": -2.38, "Ta": 5.78, "Zr": 5.2}}, "run_times": ["r²SCAN+rVV10 relaxation, perturbation theory with a field and Allen–Feldman sums in our DFT code, 6 runs (99 to 100 atoms): 494 to 706 s each on 16 vCPUs (AMD EPYC)."]}